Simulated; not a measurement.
{"formula": "PbPdP2O7", "space_group": "Pnma", "property": "Bader charges", "method": {"name": "r²SCAN, with Bader's analysis of the density", "program": "our DFT code", "known_error": "In our tests on over 100 crystals, our DFT code's and VASP's mean charges of an element differed by 0.01 e in the median, and by about 0.3 e at most, in perchlorates, where our DFT code's match a calculation with all the electrons."}, "notes": ["Sites are numbered by element in the order of the structure's list, and are given only where an element's atoms differ by 0.05 e or more.", "A Bader charge is not an oxidation state: in a salt it's usually smaller, and in an alloy it also counts how the atoms share the space.", "Our own script averages the atoms' charges, and gives any maximum of the density on a bond between two like atoms of a non-metal or metalloid to those atoms.", "The values leave out spin–orbit coupling."], "caution": "The crystal's structure or ground state is in some doubt; see the notes after the results.", "values": {"mean_charges_e": {"Pb": 1.62, "Pd": 0.95, "P": 3.86, "O": -1.47}, "charges_of_unlike_sites_e": {"O1": -1.6, "O2": -1.52, "O3": -1.53, "O4": -1.4, "O5": -1.41}, "mean_basin_volumes_Å3": {"Pb": 21.9, "Pd": 15.9, "P": 2.8, "O": 15.1}}, "structure": {"cell": {"a": 13.504, "b": 5.989, "c": 7.402}, "sites": [["Pb", "4c", 0.2425, 0.25, 0.2589], ["Pd", "4a", 0, 0, 0], ["P", "4c", 0.1224, 0.25, 0.715], ["P", "4c", 0.4117, 0.25, 0.823], ["O", "4c", 0.023, 0.25, 0.5956], ["O", "4c", 0.2095, 0.25, 0.5915], ["O", "4c", 0.3387, 0.25, 0.9726], ["O", "8d", 0.0949, 0.5351, 0.2083], ["O", "8d", 0.1192, 0.0375, 0.8341]], "relaxed_in": "r²SCAN", "starting_structure": "a calculated one from the Materials Project"}, "ground_state": {"method": "r²SCAN", "program": "our DFT code", "energy_above_hull_meV_per_atom": 0, "magnetic_order": "none"}, "notes_on_the_results": {"notes": ["The remaining notes are on the crystal's structure and ground state.", "In our tests on compounds of Rh, Ir, Pd, Pt or Au with oxygen or a halogen, so narrow a gap in r²SCAN was typically 45 to 65% narrower than HSE06's, which may itself be too wide."]}, "run_times": {"this_property": ["Our DFT code, r²SCAN single point with Bader charges (44 atoms, 64 k-points): 44 s on 16 vCPUs (AMD EPYC)."]}}